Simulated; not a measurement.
{"film": "amorphous Ga–Zn oxide (Ga:Zn = 1:1)", "defect": "one added H", "series": "Added H atoms in amorphous Ga–Zn oxide (Ga:Zn = 1:1), from site to site", "method": "Plane-wave PAW DFT in our DFT code, at the one k-point (¼, ¼, ¼) and at the film's own fixed lattice. r²SCAN found the structures, with the middle of a smooth cutoff at 330 eV in the searches and then at 540 eV. HSE06, DD-PBE0 and HISS are single points at those structures, at 510 eV. DD-PBE0 has 1/ε∞ = 0.306 of exact exchange, by the film's calculated ε∞, and HISS is a double range-separated hybrid. An even number of electrons was relaxed without spin, and then tested for a lower magnetic state in r²SCAN, but in the hybrids only at saddles with a narrow gap. \"HSE06, relaxed\" is no single point, but has each structure converged again in HSE06. At each charge DFT relaxed starting structures about the site, and for a full shell that stayed there a learned potential proposed more. The lowest form at the site was taken, which needn't be the lowest in the cell. Where hops were searched, it then settled, step by step, into any lower minimum that it reaches with its electrons kept, either over less than 0.2 eV or, if that minimum is no hop away, by a way no higher than its lowest hop. Values are for the settled form unless they say otherwise. H was searched throughout one sphere, of radius 3.5 Å about an O, so its forms lie at different places. At +1 it's a hydroxyl. At −1 it was searched as H⁻ on metal, and separately as a hydroxyl beside two electrons that metals trap within 4.2 Å of the H, and a level takes the lower of those in each method unless it says otherwise. That second search mostly began by drawing two metals together as the O between them made way. It had no learned potential, hops or settling, so how fast its form arises is unknown, and charge 0 wasn't started from it. A formation energy has the Fermi level at the conduction edge, counts O from ½O₂ and H from ½H₂ at rest, and has Kumagai and Oba's correction for a charge's images. A level (q/q′) is the Fermi level at which those charges tie. Levels are counted from the same method's conduction edge in the perfect cell, with its atoms at rest, so a negative one is in the gap and a positive one in the band. That edge is at Γ, from a 2×2×2 mesh. Electrons that spread over more than a quarter of the atoms are the band's, and give no value. Atoms' shares and charges, lengths and harmonic wavenumbers are r²SCAN's. A free energy adds the ideal gas and three modes for each atom that comes or goes, and no other change in the film's vibrations or edges. To see whether the glass itself had relaxed, each full shell's form was undone, with any missing O put back in the best of up to 25 holes. A form one hop away wasn't, and may include such a gain. It's the end of one of the lowest few hops, and others may end lower. In, Ga and Zn count as bonded to O within 2.65, 2.35 and 2.5 Å, and to H within 2.45, 2.2 and 2.25. A bond to O is broken or made if it passes that by 0.15 Å on both sides. Coordinates are in Å from the O, the vacant site, the H or the middle of two H.", "film's_making": "The film is modelled by 8 cubic, periodic and stoichiometric cells of 162 atoms, with no surface and no hydrogen of their own. A learned potential cooled each from a melt, at 10 K/ps from 1,900 to 700 K, at no pressure. r²SCAN relaxed the cells to zero pressure, though a cube keeps a shear stress of about 1 GPa, and aged them: it put a vacancy (neutral, and +2) or a proton at each O, or a hydride beside each metal atom, relaxed, undid that and relaxed again, and kept any form that was over 0.04 eV lower with no O–O or metal–metal bond. A wider search can still find lower ones. A sputtered or ALD film isn't made so, and its structure may differ.", "known_errors": "At 34 sites r²SCAN's search was repeated with twice the effort and another seed. Of their 60 forms, 49 kept their energy within 0.05 eV. Seven came out lower, by up to 0.4 eV (about 30% of r²SCAN's gap), and four higher, by up to 0.75. Forms in five compositions were relaxed again in cells eight times as large, in r²SCAN at the lower cutoff and with no new search. Some bare vacancies then gave their electrons to the band, and fell by 0.4 to 1.5 eV (30% of r²SCAN's gap or more), so the small cell can hold forms that a film wouldn't. They were all three neutral ones whose filled level lay within 0.3 eV of the conduction edge, three of 13 from there to 0.7, and seven of nine at +1 within 0.6, but none of 13 deeper forms. With electrons kept at the defect, 39 levels moved by 0.05 eV (root mean square; 4% of that gap), and 81 formation energies by 0.06, but 20 others, in which more than five atoms move over 0.5 Å, by 0.18 (15%). At the same structures, 16 r²SCAN levels differed in VASP by 0.04 eV, and 40 formation energies by 0.07 (root mean squares; 3 and 5% of the gap). From each method's conduction edge, 29 levels lay on average 0.57 eV higher in r²SCAN than in the RPA with G₀W₀'s edge, and 0.40 higher in HSE06 (19 and 14% of G₀W₀'s gap). DD-PBE0's and HISS's differed from the RPA's by 2 and 5% of it (root mean squares), though their gaps are 17% wider. Those tests were made before the hydroxyl was searched at −1. With about twice the starts its energy stayed within 0.05 eV at 17 of 24 sites, fell at six, by up to 0.3 eV (about 25% of r²SCAN's gap), and rose at one, by 0.4. A site then also starts from the whole cell's other minima, which lowered about one in eight, by a median of 0.3 eV and up to 1.2. Others may be missed by as much. In cells eight times as large, 20 forms with two electrons trapped beside one H were relaxed again too. Five of the nine whose filled level lay over r²SCAN's conduction edge or within 0.3 eV of it gave them to the band, but none of 11 deeper ones. With their electrons kept, their levels moved by 0.05 eV (root mean square; 3% of r²SCAN's gap). With the hydroxyl, 13 r²SCAN levels differed in VASP by 0.02 eV (2% of the gap), and 11 lay on average 0.57 eV over the RPA's, HSE06's 0.36 over, DD-PBE0's 0.04 under and HISS's 0.06 over (19, 12, 1 and 2% of G₀W₀'s gap). The correction for images puts its whole charge at the H, which by a model of two point charges lowers its level by about 0.02 eV.", "lab_check": "We found no measured thermodynamic level or formation energy of this defect in an amorphous film, so those and their trends with composition are unchecked. r²SCAN and HSE06 make H a shallow donor in crystalline ZnO, In₂O₃ and β-Ga₂O₃, as H or muonium is observed to be, while DD-PBE0 and HISS put its (+1/−1) level 0.3 eV under β-Ga₂O₃'s conduction edge. In dense amorphous InGaZnO₄ each method makes the lowest H⁺ stabler than the lowest H⁻ up to the conduction edge, in all eight cells, and in HSE06 no neutral atom was stable at any of 58 sites, as measured carriers and muons imply. A hydroxyl beside two trapped electrons, which was searched after that check, is stabler than the cell's lowest H⁺ at the edge in one of them in DD-PBE0 and HISS, and in none in r²SCAN or HSE06. With no bar set, H⁻'s filled level there (at the 50 or so sites where it stood out from the valence band) was on average 27% shallower in HSE06 than a measured state that grows with H but may be OH's, and 3 to 6% deeper in HISS and DD-PBE0. Five of hydrogen's harmonic wavenumbers in crystalline ZnO and In₂O₃ were 5.3% from measured ones in r²SCAN (root mean square, with the stretches' anharmonicity taken out), which just misses our bar of 5%. HSE06's gap of amorphous InGaZnO₄ is 21% under measured ones, and DD-PBE0's and HISS's are 8 to 9% over.", "cell": {"atoms": "Ga36 Zn36 O90", "side_Å": 12.71, "film's_density_g/cm³": 5.17}, "site": "cell 3, site 89, an O that was chosen at random, apart from its cell's others", "cell's_gap_eV": {"r²SCAN": 1.62, "HSE06": 2.84, "DD-PBE0": 4.11, "HISS": 3.76, "HSE06, relaxed": 2.87}, "calculated_static_permittivity_in_the_correction": 10.8, "charges": [{"charge": "+1", "starting_structures": "55, of which 11 went to another place or bonding", "hydrogen_is": "a hydroxyl", "hydrogen": [{"nearest_O_Å": 0.994, "next_O_Å": 1.69, "between_those_O_Å": 2.68, "nearest_O's_metals": "Ga at 1.88 Å (5 O), Zn at 2.02 Å (4 O)", "Bader_charge_e": 0.6}], "from_the_chosen_site_Å": 1.76, "film's_change": {"furthest_move": "Zn by 1.06 Å", "move_over_0.5_Å": "1 Zn", "bonds_broken": "2 Zn–O", "bonds_made": "1 Zn–O"}, "atoms_within_3.5_Å_xyz": "H 0.00 0.00 0.00; O 0.53 0.18 0.82; O -1.09 -0.37 -1.24; Zn 1.84 -1.21 0.18; Ga -0.85 0.17 2.09; Zn -1.72 1.51 -0.78; O 2.16 -0.08 -1.41; Zn 1.31 1.60 -1.54; Ga -2.13 -1.54 -0.28; O -2.18 1.14 1.08; O -1.82 -1.42 1.49; O 0.98 -2.85 -0.17; O -0.27 2.58 -1.63; Zn -1.06 -0.64 -3.20", "H's_wavenumbers_cm⁻¹": [3132, 1255, 952], "formation_energy_eV": {"r²SCAN": -0.31, "HSE06": -0.07, "DD-PBE0": 0.43, "HISS": 0.26, "HSE06, relaxed": -0.05}, "of_which_the_images'_correction_in_r²SCAN_eV": 0.14, "to_add_for_a_free_energy_eV": {"for its H, against 0.05 bar of H₂": {"100 °C": 0.45, "250 °C": 0.58}}}, {"charge": "0", "searched_without": "any start from the hydroxyl beside trapped electrons, which with one electron may be a form too, and the lowest", "starting_structures": "2, of which 1 gave electrons to the conduction band", "hydrogen_is": "H on metal", "hydrogen": [{"nearest_O_Å": 2.418, "its_metals": "Zn at 1.79 Å (4 O), Zn at 1.90 Å (3 O), Zn at 2.21 Å (4 O)", "Bader_charge_e": -0.22}], "from_the_chosen_site_Å": 2.62, "film's_change": {"furthest_move": "Zn by 1.15 Å", "move_over_0.5_Å": "1 Zn and 1 O", "bonds_broken": "2 Zn–O", "bonds_made": "2 Zn–O"}, "formation_energy_eV": {"r²SCAN": 2.08, "HSE06": 2.53, "DD-PBE0": 2.62, "HISS": 2.79}}, {"charge": "−1", "searched_as": "H⁻ on metal", "starting_structures": "45, of which 19 went to another place or bonding and 1 gave electrons to the conduction band", "hydrogen_is": "H on metal", "hydrogen": [{"nearest_O_Å": 2.543, "its_metals": "Zn at 1.74 Å (3 O), Zn at 1.79 Å (4 O)", "Bader_charge_e": -0.47}], "from_the_chosen_site_Å": 2.8, "film's_change": {"furthest_move": "Zn by 1.23 Å", "move_over_0.5_Å": "2 Zn and 1 O", "bonds_broken": "2 Zn–O", "bonds_made": "2 Zn–O"}, "atoms_within_3.5_Å_xyz": "H 0.00 0.00 0.00; Zn 0.49 0.93 1.39; Zn -1.51 -0.96 0.13; Zn 1.41 -1.72 0.50; Zn 1.67 1.26 -1.09; O -2.35 0.54 -0.80; O 2.06 -0.93 -1.20; O 1.52 -0.57 2.05; Zn -1.50 2.22 -0.25; O -0.42 -2.73 0.22; O 0.11 2.39 -1.40; O -1.74 -0.81 2.10; O -0.96 2.15 1.72; O 2.25 1.79 0.78", "H's_wavenumbers_cm⁻¹": [1286, 972, 788], "highest_filled_Kohn–Sham_level_with_over_8%_on_H,_where_near_or_over_the_valence_edge_eV": {"r²SCAN": -1.2, "HSE06": -2.25, "DD-PBE0": -3.46, "HISS": -3.02, "HSE06, relaxed": -2.27}, "formation_energy_eV": {"r²SCAN": 0.77, "HSE06": 0.59, "DD-PBE0": 0.06, "HISS": 0.34, "HSE06, relaxed": 0.57}, "of_which_the_images'_correction_in_r²SCAN_eV": 0.11, "to_add_for_a_free_energy_eV": {"for its H, against 0.05 bar of H₂": {"100 °C": 0.31}}}, {"charge": "−1", "searched_as": "a hydroxyl beside two trapped electrons", "starting_structures": "85, of which 12 gave electrons to the conduction band, 40 went to another place or bonding and 1 trapped their charge elsewhere in the film", "hydrogen_is": "a hydroxyl", "hydrogen": [{"nearest_O_Å": 1.028, "next_O_Å": 1.54, "between_those_O_Å": 2.56, "nearest_O's_metals": "Zn at 1.99 Å (4 O), Zn at 2.01 Å (4 O), Zn at 2.04 Å (4 O)", "Bader_charge_e": 0.61}], "trapped_electrons": {"of_the_highest_filled_level": "Ga with 3 O has 21% (and gains 0.69 e), Zn with 3 O has 21% (and gains 0.50 e)", "closest_of_those_metals": "Ga–Zn at 2.34 Å, against 3.09 in the perfect film"}, "from_the_chosen_site_Å": 3.13, "film's_change": {"furthest_move": "O by 2.21 Å", "move_over_0.5_Å": "4 O and 2 Zn", "bonds_broken": "3 Ga–O and 2 Zn–O", "bonds_made": "4 Zn–O"}, "atoms_within_3.5_Å_xyz": "H 0.00 0.00 0.00; O 0.97 -0.19 -0.29; O -1.39 0.50 0.41; Zn 1.37 1.73 0.15; Zn -1.64 -1.42 0.67; Zn 0.60 -0.10 -2.30; Zn 1.62 -1.84 0.60; Zn -1.07 1.76 1.92; O 0.79 2.15 1.91; O 0.64 2.72 -1.44; Zn -3.00 0.79 -0.60; O 0.11 -3.15 0.27; O -0.97 0.88 -2.97; O -1.17 -1.62 2.56; O -0.06 -1.92 -2.70; Ga -1.03 2.48 -2.14", "H's_wavenumbers_cm⁻¹": [2531, 1260, 1146], "trapped_electrons'_Kohn–Sham_level_eV": {"r²SCAN": -0.9, "HSE06": -1.67, "DD-PBE0": -2.79, "HISS": -2.29, "HSE06, relaxed": -1.67}, "formation_energy_eV": {"r²SCAN": 0.95, "HSE06": 0.69, "DD-PBE0": 0.18, "HISS": 0.43, "HSE06, relaxed": 0.65}, "of_which_the_images'_correction_in_r²SCAN_eV": 0.08, "relaxed_at_+1,_in_r²SCAN_at_the_lower_cutoff": {"over_the_form_given_at_+1_eV": 1.64, "film's_furthest_atom_from_its_first_place_Å": 2.1}}], "level_(+1/−1)_from_the_conduction_edge_eV": {"r²SCAN": 0.54, "HSE06": 0.33, "DD-PBE0": -0.19, "HISS": 0.04, "HSE06, relaxed": 0.31}, "that_level_with_each_form_at_−1_eV": {"searched as H⁻ on metal": {"r²SCAN": 0.54, "HSE06": 0.33, "DD-PBE0": -0.19, "HISS": 0.04, "HSE06, relaxed": 0.31}, "searched as a hydroxyl beside two trapped electrons": {"r²SCAN": 0.63, "HSE06": 0.38, "DD-PBE0": -0.12, "HISS": 0.09, "HSE06, relaxed": 0.35}}, "stable_charge_at_the_conduction_edge,_before_any_hop": {"r²SCAN": "+1", "HSE06": "+1", "DD-PBE0": "−1", "HISS": "+1", "HSE06, relaxed": "+1"}, "those_methods_agree_on_it": false, "notes": ["At charge 0, relaxing in HSE06 led to another structure, with a move of 0.8 Å, so that has no value.", "In the first form at −1, the film doesn't go back once the defect is undone, but in r²SCAN stays 0.23 eV over where it began.", "In the second form at −1, the film doesn't go back once the defect is undone, but in r²SCAN stays 0.64 eV over where it began."], "note_on_the_runs": "A run of rough relaxations has up to four, with the time of all and the steps of the longest.", "run_times": ["rough r²SCAN relaxations of a search, in our DFT code, 57 runs (162 to 163 atoms): 70 to 1,918 s each on 4 vCPUs (AMD EPYC, Intel Xeon).", "relaxations with a learned potential, and not DFT, 2 runs (163 atoms): 6 s each on one shared H100.", "r²SCAN relaxation and single point, in our DFT code, 7 runs (162 to 163 atoms): 148 to 425 s each on 8 vCPUs (AMD EPYC, Intel Xeon).", "single points in HSE06, DD-PBE0, HISS, with the search for lower states, in our DFT code, 4 runs (162 to 163 atoms): 42 to 109 s each on one H100.", "HSE06 relaxation and single point, in our DFT code, 4 runs (162 to 163 atoms): 20 to 67 s each on one H100.", "r²SCAN force constants by finite differences, in our DFT code, 3 runs (163 atoms): 310 to 358 s each on 8 vCPUs (AMD EPYC, Intel Xeon).", "the molecule H₂ in each method, in our DFT code (2 atoms): 50 s on one H200.", "single points in HSE06, DD-PBE0, HISS, with the search for lower states, in our DFT code (163 atoms): 979 s on 16 vCPUs (AMD EPYC).", "HSE06 relaxation and single point, in our DFT code (163 atoms): 687 s on 16 vCPUs (Intel Xeon).", "single points in r²SCAN, HSE06, DD-PBE0, HISS, with the search for lower states, in our DFT code (162 atoms): 125 s on one H100.", "single points in HSE06, with the search for lower states, in our DFT code (162 atoms): 37 s on one H100."]}